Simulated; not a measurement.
{"formula": "ZnMnInS4", "space_group": "Imma", "property": "lattice thermal conductivity", "of": {"temperature_K": 300}, "method": {"name": "the phonons' Boltzmann equation with three-phonon, four-phonon and isotope scattering but none by electrons or spins, and wave-like tunnelling between branches, on forces from r²SCAN", "program": "The DFT code, phono3py 4.13 and FourPhonon 1.3, with our own scripts for the force constants", "known_error": "In our test on six metals, against the lattice's part in published calculations that have the electrons' scattering, three came within 15% and three were about 2 to 4 times too high, and four carbides and nitrides that we checked for their high values were 4 to 9 times too high."}, "notes": ["The crystal is taken as perfectly ordered, and any mixing of its elements on one kind of site, as in a solid solution, would usually lower the conductivity, and greatly if their masses differ widely.", "The conductivity is a mean over directions, for the perfect lattice as it is at 0 K, whether or not that survives to this temperature.", "The force constants were fitted to the forces in 100 randomly displaced supercells, without the long-range forces of Born charges, which need a gap.", "The forces are those of the ferromagnetic state that was calculated, at 0 K. Heat that the spins carry is left out, and so is their scattering of phonons. That scattering would lower the lattice's part, above all where the spins are disordered.", "In r²SCAN the crystal has no gap, or one of under 0.1 eV. Heat that electrons carry, which is most of a good metal's, is left out, and so is their scattering of phonons. In our test, InAs, InSb and black phosphorus, whose calculated gaps are under 0.1 eV, came within 13% of their measured conductivities. Cu, TiC and θ-TaN came within 15% of the lattice's part in published calculations that have that scattering, but W was 4 times as high. Al was about 2 to 3.5 times as high as published even without it. TiN, HfN, TaC and NbC, which were checked for their high values, were 4 to 9 times as high as published lattice parts.", "The strongest bonds set the cubic forces' share, which says little of a loosely held atom.", "The carriers' medians are weighted by the heat that each mode carries, and that of the free path needn't be the product of the other two. These medians follow whichever modes still carry the heat, so more scattering can raise them.", "Branches are counted from the lowest at each wavevector.", "The phonons' mesh has 630 wavevectors, and a listed mode's share of the heat is that of all its equivalent wavevectors together. The modes nearest Γ also stand for the longer waves that the mesh misses, so their shares, and those of the lowest frequencies, depend on the mesh.", "Tunnelling between branches is in the conductivity, and is left out of the shares of the heat and of the medians.", "An element's sites are numbered in the order in which the structure lists them.", "The heat capacity and the diffusivity too are the vibrations' alone.", "The supercells' electrons are smeared by 0.2 eV, which weakens any anomaly that comes from the Fermi surface.", "Wavevectors q are in the reciprocal axes of the conventional cell.", "The remaining notes are on the crystal's structure and ground state.", "Without a U, r²SCAN can turn an insulating sulfide or selenide with moments into a metal, as r²SCAN did GaV₄S₈ in our tests, though most such metals had no gap in HSE06 either.", "r²SCAN can give a metal moments that are too large, or that the real one lacks, and can choose the wrong order."], "values": {"conductivity_W_per_m_K": 4.9, "conductivity_by_axis_W_per_m_K": {"a": 5.1, "b": 4.9, "c": 4.7}, "isotopically_pure_conductivity_W_per_m_K": 4.9, "conductivity_in_100_nm_grains_W_per_m_K": 2.6, "conductivity_by_axis_within_one_100_nm_grain_W_per_m_K": {"a": 2.8, "b": 2.7, "c": 2.5}, "frequency_below_which_heat_is_carried_in_100_nm_grains_cm-1": {"50%": 54, "90%": 166}, "percent_of_heat_by_the_lowest_three_branches_in_100_nm_grains": 62, "lattice_thermal_diffusivity_mm2_per_s": 2.6, "isochoric_heat_capacity_MJ_per_m3_K": 1.9, "heat_carriers": {"median_free_path_nm": 85, "median_speed_km_per_s": 3.0, "median_lifetime_ps": 27, "percent_of_heat_capacity_that_carries_half_the_heat": 0.33}, "frequency_below_which_heat_is_carried_cm-1": {"50%": 39, "90%": 123}, "percent_of_heat_by_frequency_cm-1": {"0 to 20": 6, "20 to 40": 46, "40 to 60": 24, "60 to 80": 9, "80 to 100": 3, "100 to 120": 2, "120 to 140": 3, "140 to 160": 2, "160 to 180": 2, "over 180": 4}, "percent_of_heat_by_branch": {"1": 19, "2": 40, "3": 20, "4": 3, "5": 4, "6": 1, "7 to 42": 14}, "modes_that_carry_the_most_heat": [{"branch": 2, "at": "q = (0, 1/7, 0)", "equivalent_wavevectors": 2, "frequency_cm-1": 21, "speed_km_per_s": 3.1, "lifetime_ps": 240, "percent_of_heat": 4.8}, {"branch": 2, "at": "q = (1/9, 0, 0)", "equivalent_wavevectors": 2, "frequency_cm-1": 16, "speed_km_per_s": 3.1, "lifetime_ps": 310, "percent_of_heat": 4.3}, {"branch": 3, "at": "q = (1/9, 0, 0)", "equivalent_wavevectors": 2, "frequency_cm-1": 27, "speed_km_per_s": 5.2, "lifetime_ps": 100, "percent_of_heat": 3.9}, {"branch": 2, "at": "q = (1/9, 1/7, 0)", "equivalent_wavevectors": 4, "frequency_cm-1": 25, "speed_km_per_s": 3.0, "lifetime_ps": 130, "percent_of_heat": 3.8}, {"branch": 3, "at": "q = (1/9, 0, 1/5)", "equivalent_wavevectors": 4, "frequency_cm-1": 45, "speed_km_per_s": 5.2, "lifetime_ps": 39, "percent_of_heat": 3.5}, {"branch": 2, "at": "q = (0, 0, 1/5)", "equivalent_wavevectors": 2, "frequency_cm-1": 20, "speed_km_per_s": 3.0, "lifetime_ps": 180, "percent_of_heat": 3.5}, {"branch": 1, "at": "q = (0, 0, 1/5)", "equivalent_wavevectors": 2, "frequency_cm-1": 20, "speed_km_per_s": 3.0, "lifetime_ps": 180, "percent_of_heat": 3.4}, {"branch": 2, "at": "q = (1/9, 1/7, 1/5)", "equivalent_wavevectors": 8, "frequency_cm-1": 32, "speed_km_per_s": 3.0, "lifetime_ps": 63, "percent_of_heat": 3.3}], "heat_capacity_weighted_anharmonic_linewidth_percent_of_frequency": 2.8, "cubic_forces_at_classical_thermal_displacements_percent_of_harmonic": 20, "four_phonon_percent_of_heat_carrying_phonons_scattering": 8, "tunnelling_percent_of_conductivity": 6}, "structure": {"cell": {"a": 7.364, "b": 7.462, "c": 10.196}, "sites": [["Zn", "4e", 0, 0.25, 0.626], ["Mn", "4c", 0.25, 0.25, 0.25], ["In", "4a", 0, 0, 0], ["S", "8h", 0, 0.0193, 0.2535], ["S", "8i", 0.2449, 0.25, 0.0135]], "relaxed_in": "r²SCAN", "starting_structure": "a calculated one from the Alexandria database"}, "ground_state": {"method": "r²SCAN", "program": "dft", "energy_above_hull_meV_per_atom": 51, "magnetic_order": "ferromagnetic"}, "notes_on_the_results": {"notes": ["The conductivity would be 8% higher without four-phonon scattering, and unchanged in the relaxation-time approximation.", "Our own correction for the longest sound waves, which phono3py's mesh samples poorly, gives 17% of the conductivity.", "The grains' walls are taken to scatter every phonon. The conductivity in grains includes 0.30 W/(m K) of tunnelling, which was calculated again with the walls' scattering added to the modes' widths. The values by axis within one grain include tunnelling.", "Tunnelling isn't calculated again for the mean values without four-phonon scattering and with one isotope of each element, but is held at 0.29 W/(m K).", "By the fitted force constants, the lowest optical mode at Γ is 60 cm⁻¹, moving the atoms mostly along a, with 78% of its kinetic energy on In and 15% on S (12% on S2); and the lowest mode of the waves that double the cell, at q = (1/2, 0, 1/2), is 43 cm⁻¹, moving the atoms mostly along b, with 62% of its kinetic energy on In and 25% on S (17% on S2). A mode can be low because its atoms are heavy, so these shares needn't show which atom is held most loosely.", "A separate calculation of its harmonic spectrum, by frozen waves, found no imaginary mode at its own wavevectors."]}, "run_times": {"this_property": ["Drawing of randomly displaced supercells: 2 s on 4 vCPUs (AMD EPYC).", "r²SCAN single point, 104 runs (spin-polarised): from 37 s (56 atoms, 16 k-points) to 4.9 min (70 atoms, 24 k-points) on 16 vCPUs (Intel Xeon), summing to 2.7 h.", "phono3py and FourPhonon, phonon Boltzmann transport with three-phonon scattering and randomly sampled four-phonon processes, after a fit of force constants to given forces (14 atoms, 630 three-phonon q-points): 4.5 min on 16 vCPUs (Intel Xeon).", "Together these used 44 vCPU-hours."]}}